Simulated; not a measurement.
{"formula": "Rb3Na2PuF9", "space_group": "P-3m1", "property": "Bader charges", "method": {"name": "r²SCAN+U (U = 1 eV on Pu), with Bader's analysis of the density", "program": "our DFT code", "known_error": "In our tests on over 100 crystals, our DFT code's and VASP's mean charges of an element differed by 0.01 e in the median, and by about 0.3 e at most, in perchlorates, where our DFT code's match a calculation with all the electrons."}, "notes": ["Sites are numbered by element in the order of the structure's list, and are given only where an element's atoms differ by 0.05 e or more.", "A Bader charge is not an oxidation state: in a salt it's usually smaller, and in an alloy it also counts how the atoms share the space.", "Our own script averages the atoms' charges, and gives any maximum of the density on a bond between two like atoms of a non-metal or metalloid to those atoms.", "The values leave out spin–orbit coupling.", "The remaining notes are on the crystal's structure and ground state.", "r²SCAN+U can choose the wrong magnetic order, or give one to a crystal that really has none."], "caution": "The crystal's structure or ground state is in some doubt; see the notes after the results.", "structure": {"cell": {"a": 6.184, "c": 8.112}, "sites": [["Rb", "1a", 0, 0, 0], ["Rb", "2d", "1/3", "2/3", 0.248], ["Na", "2d", "1/3", "2/3", 0.8417], ["Pu", "1b", 0, 0, 0.5], ["F", "3e", 0.5, 0, 0], ["F", "6i", 0.1588, 0.8412, 0.6638]], "relaxed_in": "r²SCAN+U (U = 1 eV on Pu)", "starting_structure": "a calculated one from the Alexandria database"}, "values": {"mean_charges_e": {"Rb": 0.9, "Na": 0.9, "Pu": 2.71, "F": -0.8}, "charges_of_unlike_sites_e": {"F1": -0.88, "F2": -0.76}, "mean_basin_volumes_Å3": {"Rb": 26.4, "Na": 7.8, "Pu": 16.3, "F": 17.3}}, "ground_state": {"method": "r²SCAN+U", "program": "our DFT code", "energy_above_hull_meV_per_atom": 56, "magnetic_order": "ferromagnetic", "kind_of_order_is_decided_in_this_method": false}, "notes_on_the_results": {"notes": ["The remaining notes are on the crystal's structure and ground state.", "The ground state's moments on plutonium are the spins alone, without the orbital moments that spin–orbit coupling brings. The real moments on plutonium, and their order, may be quite different, or they may vanish.", "The magnetic order is undecided, since the lowest states are too close to rank with confidence."]}, "run_times": {"this_property": ["Our DFT code, r²SCAN+U single point with Bader charges (15 atoms, 144 k-points, spin-polarised): 1.8 min on 4 vCPUs (Intel Xeon)."]}}